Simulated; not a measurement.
{"formula": "Ca2InSbP", "space_group": "P2_1/m", "property": "optical response and colour of a metal", "method": {"name": "r²SCAN+rVV10", "program": "dft", "known_error": "In our tests on 21 metals, its reflectance near 633 nm missed the measured one by 4 percentage points in the median, but by 19 to 28 in copper, TiN and AuAl₂, and in an earlier test by 38 in VN."}, "notes": ["The spectrum is that of independent particles, without local fields or spin–orbit coupling. The free electrons' damping isn't calculated, but taken as 0.1 eV. The transitions between bands are smeared by 0.1 eV, and their lifetimes, which would smooth peaks and dips, are left out.", "The lowest plasmon is taken as the first energy at which ε₁ rises through zero with an ε₂ under 2, or under 5 if that zero is sharp. The strongest peak of energy loss can lie far higher. Over 8 eV ε₁ often grazes zero, so the plasmon can be many eV wide, and another zero could have counted. Its energy hasn't been tested against measurement."], "caution": "The crystal's structure or ground state is in some doubt; see the notes after the results.", "structure": {"cell": {"a": 8.214, "b": 4.296, "c": 8.736, "beta": 121.52}, "sites": [["Ca", "2e", 0.1347, 0.25, 0.433], ["Ca", "2e", 0.2844, 0.25, 0.9443], ["In", "2e", 0.4717, 0.25, 0.3729], ["Sb", "2e", 0.842, 0.25, 0.8542], ["P", "2e", 0.724, 0.25, 0.283]], "relaxed_in": "r²SCAN+rVV10", "starting_structure": "a calculated one from the Alexandria database"}, "values": {"unscreened_plasma_energy_of_free_electrons_eV": 4.06, "least_unscreened_plasma_energy_over_polarisations_eV": 0.73, "polarisation_of_plasmon_and_onset": "in the direction in which the crystal conducts best", "lowest_plasmon_eV": 13.42, "interband_onset_eV": null, "reflectance_percent": {"450 nm": 36, "550 nm": 43, "633 nm": 50, "650 nm": 51}, "permittivity_at_633_nm": {"ε1": 1.4, "ε2": 7.9}, "dip_in_reflectance": {"wavelength_nm": 460, "reflectance_percent": 36}, "interband_ε2": {"0.5 eV": 16, "0.75 eV": 19, "1 eV": 19, "1.25 eV": 14, "1.5 eV": 11, "2 eV": 7.5, "3 eV": 10, "5 eV": 8.1}, "colour_CIELAB": {"L*": 72, "a*": 4, "b*": 9, "C*": 9}, "sunlight_absorbed_by_an_opaque_piece_percent": 49, "daylight_through_a_10_nm_film_percent": 42, "width_of_hyperbolic_range_eV": 0.31, "absorption_of_a_small_sphere_in_water_um2_per_um3": {"400 to 700 nm": 21, "700 to 1350 nm": 5.5}, "mean_interband_ε2_from_800_to_2500_nm": 17}, "ground_state": {"method": "r²SCAN+rVV10", "program": "dft", "energy_above_hull_meV_per_atom": 86, "magnetic_order": "none"}, "notes_on_the_results": {"notes": ["A reflectance is a flat surface's at normal incidence, and the colour is that of its mirror reflection in daylight. They and ε are means over polarisations. The film is free-standing, and the sunlight is AM1.5G. The sphere is far smaller than the wavelength, and a value for a range is a mean over photon energy. The dip is the lowest clear local minimum from 390 to 750 nm, and its place is only rough.", "The crystal is so anisotropic that the film is calculated from the whole tensor of ε, and not from its mean. The film's value is the daylight that passes through flat grains which are much wider than the wavelength, averaged over all their orientations, for unpolarised light that falls face on. A single crystal 10 nm thick would pass 38 to 48%, depending on its orientation. A film whose grains are far smaller than its thickness would pass 42%, by Bruggeman's effective medium. We haven't tested either model of the grains against a measured film, and grains of a size between them can give a value outside both.", "The free electrons' plasma energy is 4.06 eV (5.2 at 57° from c, 4.7 along b and 0.7 at 26° from a). The plasmon is given for light polarised in the direction in which the crystal conducts best. That polarisation's ε₁ first rises through zero at 2.63 eV, but with an ε₂ of 7.4 that is too damped to count as a plasmon. The lowest zero that is sharp, or has little loss, is the plasmon at 13.42 eV.", "Up to 8 eV, the mean ε₂ of the transitions between bands has local peaks of 21 at 0.7 eV and 12 at 3.6 eV. For light polarised in the direction in which the crystal conducts best, the ε₂ of the transitions between bands is already over 1 at 0.3 eV, the lowest energy that is looked at, so no onset is given. A clear window, in which it stays under 1 just above the plasmon, is looked for only where the plasmon lies under 5 eV.", "At 633 nm, by axis, ε is −6.2 + 8.7i at 57° from c, −4.5 + 9.1i along b and 15 + 5.7i at 25° from a. Depending on the polarisation, the reflectance runs from 37 to 59%, a contrast of 22 points.", "The absorption of a small sphere of it in water has no strong, clear peak between 0.5 and 5 eV, but rises to 62 μm² per μm³ by 5 eV. The sphere's plasmon needs ε₁ near −3.5 and a small ε₂.", "From 0.3 eV, the lowest energy that is looked at, to 0.61 eV the crystal is hyperbolic: ε₁ is negative for one polarisation and positive for another, and in both larger in size than ε₂. The loss matters least at 0.44 eV, where ε is −101 + 41i at 57° from c and 11 + 1.1i at 25° from a. Its upper end is set by the negative ε₁, and just beyond it ε is −27 + 28i at 54° from c. The next widest such range is from 0.67 to 0.96 eV.", "The remaining notes are on the crystal's structure and ground state.", "The crystal's relaxation moved far from the starting structure."]}, "run_times": {"this_property": ["r²SCAN+rVV10 single point with independent-particle optics (10 atoms, 210 k-points, 105-point k-mesh for the optics, 147 bands, k·p interpolation between the k-points): 28 s on 16 vCPUs (AMD EPYC)."]}}